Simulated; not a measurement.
{"material": "amorphous Zr₀.₈Si₀.₂O₂ on Si", "family": "amorphous insulators on silicon, germanium and other cubic channels", "design": {"channel": "Si", "host": "Zr", "guest": "Si", "share": 0.2, "nitrogen": 0}, "what": "one cell of amorphous Zr₀.₈Si₀.₂O₂", "formula": "Zr28O70Si7", "method": "Quenched from the melt with the learned potential PET-MAD, which also gave the vibrations, and relaxed with its cell in r²SCAN (our DFT code). The gap with vibrations is from one snapshot, so its difference from the gap at rest is noisy. A gap is at Γ. It passes over one filled level for every 20 anions, and up to as many empty ones that are spread over fewer than ten atoms. The optical permittivity is from r²SCAN in VASP.", "check_against_measurements": {"summary": "This method failed its check, against internal photoemission from one group on 12 channels and photoemission from seven groups on silicon. Between channels, a change in the insulator's conduction edge over the channel's valence edge was 0.68 eV off (root mean square), where 0.5 was allowed and predicting no change gives 0.70. A change of insulator was 0.69 eV off for electrons, against 0.64, and 0.87 for holes, against 0.92. Without silica, both were about twice as far off as predicting no change. Against internal photoemission, the conduction edges of insulators other than silica lay 0.5 eV too low on silicon, on average, and 0.5 eV too high on germanium. Barriers for holes were 0.7 eV too high on average, and Al₂O₃'s and HfO₂'s on silicon 0.9 to 2.3 eV too high. Nine of the alloy channels weren't compared, SiGe among them. The channel's gap, which the barrier for electrons subtracts, is unchecked, as are the density, the permittivity and the bonds.", "properties": {}}, "caveats": ["By our own rule, a cell is partly crystallised if its cations' strongest Bragg peak is over half a perfect crystal's. Glassy ones have 0.15 to 0.4 of it, and some lie between.", "The hybrid's gaps of these glasses can miss those of real films by about 2 eV either way. Silica's is 9.9 eV against a measured 8.9 (Afanas'ev and Stesmans, 2000)."], "quench_ps": 14.1, "partly_crystallised": false, "density_g_cm3": 4.411, "optical_permittivity_zz": 3.777, "gap_ev": {"r2scan": 4.127, "hse06": 5.203, "dielectric_dependent_pbe0": 6.111, "dielectric_dependent_pbe0_with_vibrations": 5.947}, "cations": {"Si": {"anions_around": 4.143, "median_bond_angstrom": 1.631}, "Zr": {"anions_around": 6.429, "median_bond_angstrom": 2.137}}, "largest_force_left_ev_angstrom": 0.033, "structure_from_learned_potential": {"lattice_angstrom": [[11.308, 0.0, 0.0], [0.0, 11.308, 0.0], [0.0, 0.0, 11.308]], "sites_fractional": [["Zr", 0.4344, 0.397, 0.5591], ["O", 0.9425, 0.9252, 0.7843], ["Zr", 0.5309, 0.5861, 0.084], ["Zr", 0.5542, 0.8011, 0.8965], ["Si", 0.0833, 0.9576, 0.7751], ["O", 0.4994, 0.7682, 0.0676], ["O", 0.6117, 0.0084, 0.3119], ["Zr", 0.3556, 0.8939, 0.6548], ["Zr", 0.3953, 0.6017, 0.7553], ["O", 0.3772, 0.4719, 0.0689], ["Zr", 0.6371, 0.6426, 0.6024], ["O", 0.7278, 0.0229, 0.6773], ["O", 0.4384, 0.5959, 0.2548], ["O", 0.8903, 0.2069, 0.8189], ["O", 0.7631, 0.525, 0.5061], ["O", 0.021, 0.335, 0.3487], ["O", 0.5376, 0.4104, 0.4062], ["Zr", 0.2461, 0.1491, 0.8871], ["O", 0.2218, 0.3949, 0.2663], ["O", 0.3154, 0.0202, 0.5225], ["O", 0.5107, 0.6121, 0.8943], ["Zr", 0.0416, 0.739, 0.2803], ["O", 0.4183, 0.2319, 0.2683], ["Si", 0.2632, 0.5452, 0.0162], ["Si", 0.4733, 0.0536, 0.9948], ["O", 0.9983, 0.5112, 0.5915], ["Zr", 0.6675, 0.5143, 0.3383], ["O", 0.561, 0.0843, 0.1045], ["O", 0.3296, 0.4971, 0.4373], ["O", 0.0558, 0.1373, 0.2303], ["O", 0.9478, 0.6457, 0.1606], ["O", 0.2693, 0.6805, 0.0632], ["O", 0.5511, 0.504, 0.6614], ["O", 0.0244, 0.683, 0.7563], ["Si", 0.8895, 0.8636, 0.4747], ["O", 0.7214, 0.8657, 0.498], ["O", 0.5801, 0.4297, 0.1779], ["Zr", 0.2326, 0.1635, 0.6037], ["Si", 0.6557, 0.917, 0.6208], ["O", 0.4628, 0.8238, 0.3047], ["O", 0.9039, 0.0042, 0.5018], ["O", 0.5185, 0.9356, 0.5973], ["Zr", 0.0932, 0.3058, 0.1736], ["Zr", 0.9792, 0.515, 0.9925], ["O", 0.7316, 0.7886, 0.9269], ["Zr", 0.8672, 0.7546, 0.788], ["O", 0.9078, 0.7771, 0.5895], ["O", 0.3024, 0.0497, 0.7437], ["Zr", 0.7535, 0.3806, 0.1047], ["O", 0.1323, 0.9922, 0.9084], ["O", 0.2415, 0.7471, 0.3026], ["O", 0.9468, 0.3833, 0.1118], ["O", 0.5911, 0.672, 0.4315], ["Zr", 0.2029, 0.9468, 0.4123], ["Zr", 0.7903, 0.7175, 0.0856], ["O", 0.0749, 0.0789, 0.6962], ["O", 0.7927, 0.4238, 0.2717], ["O", 0.1078, 0.8731, 0.1714], ["O", 0.7403, 0.2168, 0.0753], ["O", 0.9098, 0.2245, 0.557], ["Zr", 0.746, 0.0616, 0.1608], ["O", 0.1258, 0.1068, 0.4578], ["O", 0.7269, 0.8724, 0.1628], ["O", 0.4089, 0.1704, 0.9454], ["Zr", 0.4063, 0.411, 0.2651], ["Zr", 0.1616, 0.4448, 0.7203], ["O", 0.1591, 0.8634, 0.6971], ["O", 0.6617, 0.7971, 0.7102], ["O", 0.297, 0.9837, 0.2716], ["O", 0.6713, 0.6644, 0.2257], ["O", 0.9125, 0.6707, 0.9468], ["Zr", 0.0623, 0.0254, 0.0882], ["O", 0.3927, 0.2348, 0.5654], ["Zr", 0.0898, 0.7139, 0.596], ["Si", 0.8564, 0.504, 0.6174], ["O", 0.2052, 0.2681, 0.7714], ["Zr", 0.3896, 0.6867, 0.4138], ["O", 0.7054, 0.5631, 0.039], ["Zr", 0.9577, 0.1644, 0.4005], ["O", 0.2508, 0.5481, 0.8725], ["O", 0.2185, 0.5985, 0.6424], ["O", 0.8265, 0.3883, 0.6951], ["Zr", 0.8881, 0.1, 0.6736], ["O", 0.5391, 0.976, 0.8975], ["O", 0.2716, 0.8007, 0.5141], ["Zr", 0.3326, 0.8165, 0.1613], ["O", 0.3975, 0.79, 0.7986], ["O", 0.8222, 0.1267, 0.2986], ["O", 0.347, 0.4341, 0.7096], ["O", 0.3718, 0.9792, 0.0706], ["O", 0.0487, 0.8472, 0.4395], ["O", 0.1478, 0.1939, 0.0349], ["O", 0.1723, 0.3461, 0.5639], ["Si", 0.8853, 0.347, 0.8183], ["O", 0.017, 0.4171, 0.8354], ["O", 0.4468, 0.6906, 0.5984], ["Zr", 0.6495, 0.8282, 0.3219], ["O", 0.1436, 0.4753, 0.0574], ["O", 0.7958, 0.6077, 0.7026], ["O", 0.8636, 0.8012, 0.3443], ["Zr", 0.1337, 0.4485, 0.4241], ["O", 0.8974, 0.0114, 0.0714], ["O", 0.8261, 0.4139, 0.9305], ["Zr", 0.4555, 0.0662, 0.2521], ["O", 0.0807, 0.617, 0.4084]]}, "structure_after_r2scan": {"lattice_angstrom": [[11.201, -0.017, -0.056], [-0.017, 11.401, -0.075], [-0.056, -0.075, 11.412]], "sites_fractional": [["Zr", 0.4428, 0.4092, 0.5585], ["O", 0.9414, 0.9263, 0.7831], ["Zr", 0.5274, 0.5907, 0.0893], ["Zr", 0.5487, 0.7933, 0.8971], ["Si", 0.0819, 0.9626, 0.777], ["O", 0.4961, 0.7739, 0.0667], ["O", 0.6098, 0.0111, 0.3024], ["Zr", 0.3604, 0.9136, 0.6697], ["Zr", 0.3936, 0.5895, 0.7593], ["O", 0.3742, 0.4733, 0.0735], ["Zr", 0.6377, 0.6305, 0.6054], ["O", 0.726, 0.0195, 0.6773], ["O", 0.439, 0.5961, 0.2587], ["O", 0.8872, 0.2094, 0.8165], ["O", 0.7625, 0.5221, 0.5089], ["O", 0.0182, 0.3301, 0.3462], ["O", 0.5392, 0.42, 0.405], ["Zr", 0.2352, 0.1602, 0.8862], ["O", 0.2182, 0.3912, 0.2617], ["O", 0.3217, 0.0248, 0.5333], ["O", 0.5048, 0.6126, 0.9036], ["Zr", 0.0435, 0.7388, 0.2835], ["O", 0.4273, 0.2374, 0.2549], ["Si", 0.2604, 0.5453, 0.0185], ["Si", 0.4594, 0.0448, 0.9875], ["O", 0.9993, 0.511, 0.5941], ["Zr", 0.6682, 0.5227, 0.3369], ["O", 0.5634, 0.0641, 0.0859], ["O", 0.3233, 0.4916, 0.4312], ["O", 0.061, 0.1356, 0.2302], ["O", 0.9474, 0.652, 0.1577], ["O", 0.2683, 0.6791, 0.069], ["O", 0.5643, 0.4908, 0.6804], ["O", 0.0286, 0.6927, 0.7591], ["Si", 0.8956, 0.8639, 0.4768], ["O", 0.7296, 0.8744, 0.492], ["O", 0.5793, 0.4369, 0.1791], ["Zr", 0.235, 0.1728, 0.6017], ["Si", 0.661, 0.9105, 0.6162], ["O", 0.4654, 0.819, 0.3058], ["O", 0.914, 0.0027, 0.507], ["O", 0.5213, 0.9203, 0.5922], ["Zr", 0.0858, 0.3051, 0.173], ["Zr", 0.9727, 0.5171, 0.9933], ["O", 0.7259, 0.7933, 0.9257], ["Zr", 0.8672, 0.7562, 0.7869], ["O", 0.9111, 0.7757, 0.5883], ["O", 0.3046, 0.0665, 0.7464], ["Zr", 0.7482, 0.3841, 0.1055], ["O", 0.1337, 0.9971, 0.9087], ["O", 0.2431, 0.754, 0.3129], ["O", 0.9413, 0.3863, 0.11], ["O", 0.6002, 0.6806, 0.4364], ["Zr", 0.2161, 0.9421, 0.4211], ["Zr", 0.7895, 0.7206, 0.0838], ["O", 0.0745, 0.0836, 0.7019], ["O", 0.7939, 0.4352, 0.2693], ["O", 0.1175, 0.8709, 0.1715], ["O", 0.7335, 0.2194, 0.0922], ["O", 0.9058, 0.2218, 0.5547], ["Zr", 0.7505, 0.0584, 0.1588], ["O", 0.1323, 0.1033, 0.4593], ["O", 0.7325, 0.8721, 0.1656], ["O", 0.3998, 0.1675, 0.9506], ["Zr", 0.403, 0.4125, 0.2648], ["Zr", 0.1526, 0.4457, 0.7152], ["O", 0.1646, 0.8717, 0.702], ["O", 0.6714, 0.7907, 0.7007], ["O", 0.3066, 0.9859, 0.2812], ["O", 0.6687, 0.6698, 0.225], ["O", 0.9081, 0.6717, 0.9439], ["Zr", 0.0697, 0.0238, 0.0914], ["O", 0.3867, 0.2489, 0.5511], ["Zr", 0.0969, 0.7208, 0.6025], ["Si", 0.8573, 0.5016, 0.6192], ["O", 0.1989, 0.2771, 0.7702], ["Zr", 0.394, 0.6843, 0.4156], ["O", 0.7033, 0.5675, 0.0401], ["Zr", 0.9636, 0.1598, 0.403], ["O", 0.253, 0.5432, 0.8757], ["O", 0.2167, 0.6006, 0.6501], ["O", 0.8242, 0.3866, 0.693], ["Zr", 0.8866, 0.1013, 0.6718], ["O", 0.4983, 0.9628, 0.8793], ["O", 0.2887, 0.8031, 0.5271], ["Zr", 0.3274, 0.8189, 0.1675], ["O", 0.4109, 0.7716, 0.771], ["O", 0.8306, 0.1109, 0.3004], ["O", 0.3403, 0.431, 0.7006], ["O", 0.3602, 0.98, 0.074], ["O", 0.0582, 0.8461, 0.4456], ["O", 0.1407, 0.1965, 0.0349], ["O", 0.1591, 0.3452, 0.5614], ["Si", 0.8797, 0.3484, 0.8181], ["O", 0.0102, 0.4228, 0.8351], ["O", 0.4463, 0.6308, 0.5813], ["Zr", 0.65, 0.832, 0.3218], ["O", 0.138, 0.4787, 0.0565], ["O", 0.8011, 0.6047, 0.7052], ["O", 0.8724, 0.802, 0.3459], ["Zr", 0.1328, 0.4465, 0.4208], ["O", 0.9027, 0.0112, 0.0699], ["O", 0.8175, 0.4108, 0.93], ["Zr", 0.4575, 0.0717, 0.2381], ["O", 0.0802, 0.6133, 0.4034]]}, "run_times": ["r²SCAN and HSE06 on the channel's crystal in our DFT code (8 atoms): 26 s on 16 vCPUs (Intel Xeon).", "melt, quench and vibrations of the glass with PET-MAD, 6 runs (105 atoms): 1,976 to 2,163 s each on 4 vCPUs (AMD EPYC).", "r²SCAN relaxation of the glass in our DFT code, 6 runs (105 atoms): 172 to 545 s each on 16 vCPUs (AMD EPYC, Intel Xeon).", "levels of the glass in our DFT code, once with HSE06 and twice with dielectric-dependent PBE0, 6 runs (105 atoms): 219 to 463 s each on 16 vCPUs (AMD EPYC, Intel Xeon).", "melt and quench of the insulator on the channel with PET-MAD, 10 runs (224 atoms): 562 to 1,239 s each on 16 vCPUs (AMD EPYC, Intel Xeon).", "r²SCAN relaxation of the stack in our DFT code, 10 runs (224 atoms): 140 to 403 s each on 16 vCPUs (AMD EPYC, Intel Xeon)."]}